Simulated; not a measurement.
{"formula": "BaRhPtIn2", "space_group": "P4/nmm", "property": "plasma frequency and Fermi velocity", "method": {"name": "r²SCAN", "program": "The DFT code and BoltzTraP2 26.3.1", "known_error": "In our tests on 28 metals, its plasma frequencies missed the measured ones by 13% in the median and were mostly too high, most of all in the magnets Fe and FeSn, at 1.7 and 2.6 times the measured."}, "notes": ["BoltzTraP2 interpolated the bands from 550 irreducible k-points. The sums over the Fermi surface are at 300 K, without spin–orbit coupling. The plasma frequency is Drude's, unscreened. All electrons are taken to have one mean free path λ, which isn't calculated. Correlations that make electrons heavier are left out."], "structure": {"origin_choice": 2, "cell": {"a": 4.697, "c": 10.872}, "sites": [["Ba", "2c", 0.25, 0.25, 0.2331], ["Rh", "2a", 0.75, 0.25, 0], ["Pt", "2c", 0.25, 0.25, 0.6312], ["In", "2b", 0.75, 0.25, 0.5], ["In", "2c", 0.25, 0.25, 0.8835]], "relaxed_in": "r²SCAN", "starting_structure": "a calculated one from the Open Quantum Materials Database"}, "values": {"plasma_frequency_eV": 3.75, "rms_fermi_velocity_1e5_m_per_s": 5.34, "resistivity_times_mean_free_path_1e-16_ohm_m2": 19.6, "lowest_plasma_frequency_eV": 2.78, "highest_plasma_frequency_eV": 4.15, "resistivity_times_mean_free_path_along_best_axis_1e-16_ohm_m2": 15.9, "resistivity_times_mean_free_path_along_worst_axis_1e-16_ohm_m2": 36.5}, "ground_state": {"method": "r²SCAN", "program": "dft", "energy_above_hull_meV_per_atom": 27, "magnetic_order": "none"}, "notes_on_the_results": {"notes": ["The plasma frequency is 4.15 eV in the ab plane and 2.78 along c, with a root mean square of 3.75. On their own k-mesh, these sums have 0.45 states per eV and atom at the Fermi level.", "The resistivity times λ is 15.9 × 10⁻¹⁶ Ω m² in the ab plane and 36.5 along c, with a harmonic mean of 19.6."]}, "run_times": {"this_property": ["r²SCAN single point with band energies (10 atoms, 196 k-points, bands at 40 k-points): 22 s on 4 vCPUs (AMD EPYC).", "r²SCAN single point with band energies, 6 runs (10 atoms, 196 k-points): from 12 s (bands at 93 k-points) to 26 s (bands at 320 k-points) on 16 vCPUs (AMD EPYC), summing to 1.9 min.", "BoltzTraP2, band interpolation and Boltzmann transport, 4 runs (10 atoms, 7 bands): from 4 s (40 irreducible k-points) to 5 s (550 irreducible k-points) on 4 vCPUs (Intel Xeon), summing to 18 s.", "Together these used 33 vCPU-minutes."]}}